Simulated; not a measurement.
{"property": "migration barrier of a dopant or an impurity", "host": "ZnO", "host_structure": "wurtzite", "guest": "Si", "defect": "interstitial Si", "charge": 4, "unpaired_electrons": 0, "choice_of_charge": "A rough first look in r²SCAN tried the charges +4, +2 and 0, and set aside 0, for which it had no lowest form that held its carriers. This one was taken as the lowest of the rest over part of the gap. It needn't be the stable one at a given Fermi level.", "definition": "The highest point of the lowest path that was found on which the guest can travel without end in at least one direction, counted from the defect's lowest form (a form is a relaxed local minimum), at a fixed charge and spin. As for diffusion in equilibrium, the path needn't pass through that form, though a guest that starts there has to get out of it first. The guest may take a host atom's site while that atom stays beside it (within 3.3 Å for the lowest form, unless the path has a lower one, and about 4.7 Å on the way, or 0.3 Å more in the larger cell). It leaves out the energy to form the defect, and any trapping at others.", "method": "Plane-wave PAW DFT in our DFT code, on the host's r²SCAN lattice, with the supercell fixed and all atoms free. Forms were relaxed from many starts and joined by climbing-image elastic bands, in r²SCAN at 420 eV, in 96 sites with one mean-value k-point. The search then went on from its low forms and hops in 300 sites with one mean-value k-point. In all it took 149 relaxations and 112 bands in r²SCAN. r²SCAN's barrier is from single points on the deciding structures, at 520 eV with 2×2×2 k-points. HSE06's adds to each of those the change from r²SCAN to HSE06 in the 96-site cell, where both relaxed the forms and the bands. HSE06 had no search of its own. The barrier has no spin polarisation. Single points at 420 eV, with the searches' k-points, then tested the lowest form and the highest saddle against r²SCAN's triplet and, if that lay under 2.5 eV above, against a start with opposite spins. Warnings about magnetism can come from those. A charged cell has a uniform background, and no correction, which would nearly cancel in a barrier. There is no zero-point, thermal, spin–orbit or added dispersion term.", "known_errors": "Against measured barriers of interstitials, r²SCAN missed 13 in covalent semiconductors, mostly silicon, by 0.11 eV on average (at worst 0.75 too low); 5 of H, Li and He in TiO₂, SnO₂ and In₂O₃ by 0.42 eV on average (at worst 1.15 too low); and 10 loosely measured ones, most in nitrides, by 0.43 eV on average (at worst 1.15 too low). HSE06 did about as well. None was of a halogen or in HfO₂, ZrO₂ or Al₂O₃, and a measured barrier can include trapping or be along a harder direction. The search can miss a lower form or path. A second one, with other random starts and twice the effort, moved 3 of 97 barriers by over 0.1 eV. VASP, on the same structures, came within 0.02 eV of 18 r²SCAN barriers of closed-shell defects in hosts with a gap, on average, and 0.11 at worst.", "migration_barrier_eV": {"r2SCAN": 2.39, "HSE06": 2.38}, "r2SCAN_barrier_is_for_travel": "within the (0 0 1) plane", "directions": {"about": "These are r²SCAN's as relaxed, and those by extent count from form A. Directions and planes are in the conventional cell, and stand for their equivalents, which together may span more dimensions than one path does. All but the lowest had a lighter search, and so are upper bounds.", "r2SCAN_barriers_by_extent_of_travel_eV": {"within the (0 0 1) plane": 2.39, "in all three dimensions": 2.44}, "if_it_never_rests_on_a_host_site": {"r2SCAN_barrier_eV": 1.48, "from_a_form_whose_r2SCAN_energy_is_eV": 0.91, "which_is": "Si 1.0 Å from a site of Zn, with a displaced Zn atom 2.6 Å from it. Nearest to the guest are 4 O at 1.64 to 1.67 Å."}}, "path": {"about": "Structures and energies here are r²SCAN's as relaxed, before the final single points, and energies count from form A. A letter stands for all of a form's copies by symmetry, and a hop may be taken either way. Up to five of the lowest forms are listed, with those on the path. Other atoms than those named may lie well off their sites.", "forms": {"A": {"r2SCAN_energy_eV": 0.0, "is": "Si on a site of Zn, with a displaced Zn atom 4.7 Å from it. Nearest to the guest are 4 O at 1.65 to 1.66 Å."}, "B": {"r2SCAN_energy_eV": 0.32, "is": "Si on a site of Zn, with a displaced Zn atom 2.7 Å from it. Nearest to the guest are 4 O at 1.65 to 1.66 Å."}, "C": {"r2SCAN_energy_eV": 0.53, "is": "Si on a site of Zn, with a displaced Zn atom 2.9 Å from it. Nearest to the guest are 4 O at 1.65 to 1.67 Å."}, "D": {"r2SCAN_energy_eV": 0.91, "is": "Si 1.0 Å from a site of Zn, with a displaced Zn atom 2.6 Å from it. Nearest to the guest are 4 O at 1.64 to 1.67 Å."}, "E": {"r2SCAN_energy_eV": 1.37, "is": "Si between the sites. Nearest to the guest are 4 O at 1.64 to 1.66 Å."}, "F": {"r2SCAN_energy_eV": 1.71, "is": "Si between the sites. Nearest to the guest are 4 O at 1.62 to 1.67 Å."}, "G": {"r2SCAN_energy_eV": 1.94, "is": "Si between the sites. Nearest to the guest are 5 O at 1.65 to 1.80 Å."}}, "hops": [{"hop": 1, "between": ["B", "A"], "largest_moves": "Zn by 2.0 Å and Zn by 1.6 Å", "r2SCAN_energies_along_it_eV": [0.32, 0.35, 0.37, 0.43, 0.35, 0.09, 0.0]}, {"hop": 2, "between": ["D", "A"], "largest_moves": "Zn by 3.3 Å, Si by 1.0 Å and Zn by 1.0 Å", "r2SCAN_energies_along_it_eV": [0.91, 1.19, 1.76, 1.02, 0.8, 0.44, 0.0]}, {"hop": 3, "between": ["E", "D"], "largest_moves": "Zn by 1.4 Å and Si by 1.2 Å", "r2SCAN_energies_along_it_eV": [1.37, 1.52, 1.81, 2.39, 2.04, 0.97, 0.91], "is_the_highest": true}, {"hop": 4, "between": ["E", "F"], "largest_moves": "O by 1.1 Å, O by 1.0 Å and Si by 0.7 Å", "r2SCAN_energies_along_it_eV": [1.37, 1.6, 2.14, 1.97, 1.71]}, {"hop": 5, "between": ["F", "G"], "largest_moves": "O by 0.7 Å and Si by 0.5 Å", "r2SCAN_energies_along_it_eV": [1.71, 1.78, 2.01, 1.96, 1.94]}], "a_sequence_of_hops_that_repeats": [1, 2, 3, 4, 5, 5, 4, 3, 2, 1], "at_the_highest_saddle": "Nearest to the guest are 4 O at 1.66 to 1.84 Å and 1 O at 2.07 Å."}, "r2SCAN_as_relaxed_by_sites_in_the_supercell_eV": {"96": 2.34, "300": 2.39, "96, for the larger cell's form and saddle": 2.34}, "structures": {"about": "The cells are the host's r²SCAN ones. The atoms are those within 4.5 Å of the guest, in Å from it, as r²SCAN relaxed them. The saddle needn't lie beside the lowest form.", "space_group": "P6_3mc (186)", "conventional_cell_ang": [[3.235, 0.0, 0.0], [-1.618, 2.802, 0.0], [0.0, 0.0, 5.211]], "supercell_ang": [[0.0, 0.0, -15.634], [8.088, -14.008, 0.0], [-8.088, -14.008, 0.0]], "lowest_form": ["Si 0.00 0.00 0.00", "O 1.30 -0.85 -0.56", "O -1.36 -0.76 -0.55", "O 0.06 1.57 -0.55", "O 0.02 0.01 1.66", "Zn 3.02 -0.13 -0.96", "Zn -1.65 -0.96 2.60", "Zn 1.69 -0.94 2.59", "Zn -3.23 0.05 0.00", "Zn 0.00 1.91 2.62", "Zn -1.58 -2.84 -0.01", "Zn -1.61 -0.93 -2.67", "Zn 0.01 1.88 -2.67", "Zn -1.64 2.83 -0.01", "Zn 1.73 2.78 0.02", "Zn 1.61 -2.87 0.01", "O -0.03 0.04 -3.29", "Zn 1.53 -1.01 -3.11", "O -1.58 -2.78 1.94", "O -1.59 2.79 1.94", "O -3.21 0.01 1.95", "O -3.19 1.87 -0.67", "O 1.63 -2.77 1.96", "O 1.62 2.79 1.97", "O 0.02 -3.72 -0.67", "O 3.34 1.80 -0.61", "O 3.31 0.05 2.14", "O 3.23 -0.01 -3.04"], "highest_saddle": ["Si 0.00 0.00 0.00", "O -1.62 0.12 0.35", "O 1.49 -0.03 0.74", "O 0.07 -0.38 -1.63", "O 0.08 1.84 0.06", "O -0.07 -2.03 0.41", "Zn -1.88 0.37 -1.85", "Zn 1.00 -1.55 1.98", "Zn -1.67 2.06 1.05", "Zn 1.75 2.04 1.11", "Zn 0.05 -2.54 -1.52", "Zn 1.77 0.34 -2.35", "Zn 0.04 2.95 -1.67", "O 0.08 -0.72 3.42", "Zn -3.28 -0.75 1.07", "O -1.65 2.19 -2.29", "O 1.71 2.23 -2.35", "Zn 3.44 -0.71 1.05", "Zn -1.55 -3.33 1.04", "O -1.57 2.11 2.99", "Zn -1.60 0.25 3.71", "O 1.65 2.14 3.04", "O -3.32 -0.73 -2.27", "O 3.33 -0.70 -2.26", "O -3.22 -2.56 0.39", "O 3.31 -2.54 0.39", "Zn 1.69 0.36 3.87", "O -1.55 -3.39 -2.18", "Zn 1.95 -3.73 1.02", "O 1.63 -3.42 -2.16", "O -3.17 3.04 0.37", "Zn -3.25 -2.57 -1.58", "O 3.19 -0.68 3.01", "O -3.19 -0.66 3.02", "O 3.22 3.03 0.39", "Zn 3.31 -2.55 -1.61"]}, "warnings_in_any_run_including_those_set_aside": {"cutoff_below_recommended": "The cutoff of 420 eV is below the recommended 500 eV.", "lost_moment": "An atom or the cell lost its initial magnetic moment.", "neb_end_point": "The last end point has a residual force of 0.292 eV/Å, so the barrier from this end point is underestimated.", "barrier_in_doubt": "The path is highest at an end point, so it has no barrier, to the accuracy of force_tolerance."}, "run_times": ["a first look at one charge, with several r²SCAN relaxations side by side, in our DFT code (97 atoms): 271 s on 16 vCPUs (AMD EPYC).", "a stretch of the search, which is many r²SCAN relaxations and elastic bands, in our DFT code, 6 runs (97 to 301 atoms): 2,205 to 7,138 s each on 16 vCPUs (AMD EPYC).", "r²SCAN single point, in our DFT code, 2 runs (97 atoms): 21 to 26 s each on 16 vCPUs (AMD EPYC).", "r²SCAN single point, at the higher cutoff and on the finer mesh, in our DFT code, 4 runs (301 atoms): 432 to 922 s each on 16 vCPUs (AMD EPYC, Intel Xeon).", "relaxations in r²SCAN and then in HSE06, in our DFT code (97 atoms): 85 s on 16 vCPUs (AMD EPYC).", "elastic bands in r²SCAN and then in HSE06, with their ends' relaxations, in our DFT code, 3 runs (97 atoms): 446 to 1,256 s each on 16 vCPUs (AMD EPYC, Intel Xeon).", "HSE06 single point, in our DFT code (97 atoms): 116 s on 16 vCPUs (AMD EPYC).", "r²SCAN single points that test a closed shell against spin-polarised states, in our DFT code (301 atoms): 771 s on 16 vCPUs (AMD EPYC).", "r²SCAN and HSE06 single points that test a closed shell against spin-polarised states, in our DFT code, 2 runs (97 atoms): 311 to 462 s each on 16 vCPUs (AMD EPYC)."]}